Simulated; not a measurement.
{"formula": "Hg", "space_group": "Cmmm", "property": "band gap", "method": {"name": "HSE06, without phonons or spin–orbit coupling", "program": "dft", "known_error": "In our tests HSE06 closed several narrow gaps, of up to 0.3 eV, and an optical one of 0.75 eV. A zero can also be false where the real crystal has a lower symmetry."}, "values": {"band_gap_eV": 0.0, "band_gap_with_spin_orbit_eV": null}, "measured": ["Measured on Hg (solid): band gap 0 eV (a metal, no gap)."], "structure": {"cell": {"a": 3.214, "b": 5.521, "c": 2.971}, "sites": [["Hg", "2a", 0, 0, 0]], "relaxed_in": "r²SCAN", "starting_structure": "a calculated one from the Materials Project"}, "ground_state": {"method": "r²SCAN", "program": "dft", "energy_above_hull_meV_per_atom": 0, "band_gap_eV": 0.0, "band_gap_with_spin_orbit_eV": 0.0, "magnetic_order": "none"}, "notes_on_the_results": {"notes": ["HSE06 with spin–orbit coupling wasn't run, since so plain a metal would have no gap with it either.", "The remaining notes are on the crystal's structure and ground state.", "The crystal's structure is within 0.1 Å of space group P6/mmm.", "The crystal's relaxation began in space group P2_1/c with 6 atoms in the primitive cell, and ended within 0.03 Å of the higher symmetry of space group Cmmm.", "The crystal's relaxation began from a learned potential's guess, far from the starting structure, from which it couldn't be completed."]}, "run_times": {"this_property": ["HSE06 single point with band energies (1 atom, 600 k-points, bands at 9 k-points): 7 s on 16 vCPUs (AMD EPYC)."]}}